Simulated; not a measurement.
{"formula": "LaPS", "space_group": "Pnma", "property": "infrared spectrum", "method": {"name": "r²SCAN, from the harmonic vibrations at Γ and the Born charges", "program": "dft", "known_error": "In our tests of r²SCAN on 200 measured infrared and Raman lines of 41 crystals, half of the frequencies were within 1.6% and nine in ten within 7%, soft ones worst, but no intensity was compared with a measurement."}, "notes": ["By symmetry, the optical modes are 11Ag + 7B1g + 11B2g + 7B3g, seen in Raman spectra alone; 10B1u + 6B2u + 10B3u, seen in infrared spectra alone; and 7Au, seen in neither.", "Only a few kinds of bond are examined in naming a mode's motion, so it may also stretch others.", "The lines are at their harmonic, transverse frequencies. Stability away from Γ wasn't calculated. Intensities are areas, averaged over directions and for a mole of the formula as it's written. A relative one has the largest as 100, and is null where symmetry forbids the line. Brackets give the direction of the field that is absorbed. Only the main shares of the kinetic energy are given."], "caution": "Some of these results are doubtful; see the notes after them.", "structure": {"cell": {"a": 5.737, "b": 5.636, "c": 17.342}, "sites": [["La", "4c", 0.0163, 0.25, 0.1374], ["La", "4c", 0.483, 0.25, 0.8504], ["P", "8d", 0.1879, 0.0497, 0.503], ["S", "4c", 0.0144, 0.25, 0.311], ["S", "4c", 0.4876, 0.25, 0.6801]], "relaxed_in": "r²SCAN", "starting_structure": "a calculated one from the Materials Project"}, "values": {"infrared_active_lines": 26, "strongest_line_cm-1": 223, "its_intensity_km_per_mol": 339, "total_intensity_km_per_mol": 1166, "highest_polar_longitudinal_frequency_cm-1": 385, "lines": [{"frequency_cm-1": 44, "symmetry": "Ag", "relative_intensity": null, "raman_active": true, "kinetic_energy": "La 81%, S 19%"}, {"frequency_cm-1": 45, "symmetry": "B1g", "relative_intensity": null, "raman_active": true, "kinetic_energy": "La 81%, S 18%"}, {"frequency_cm-1": 53, "symmetry": "B1u (∥ c)", "relative_intensity": 0, "raman_active": false, "kinetic_energy": "La 70%, P 24%"}, {"frequency_cm-1": 56, "symmetry": "Au", "relative_intensity": null, "raman_active": false, "kinetic_energy": "La 68%, P 24%"}, {"frequency_cm-1": 72, "symmetry": "B2g", "relative_intensity": null, "raman_active": true, "kinetic_energy": "La 91%"}, {"frequency_cm-1": 75, "symmetry": "B3g", "relative_intensity": null, "raman_active": true, "kinetic_energy": "La 90%"}, {"frequency_cm-1": 82, "symmetry": "B2g", "relative_intensity": null, "raman_active": true, "kinetic_energy": "La 91%"}, {"frequency_cm-1": 87, "symmetry": "B3u (∥ a)", "relative_intensity": 0, "raman_active": false, "kinetic_energy": "La 92%"}, {"frequency_cm-1": 88, "symmetry": "Ag", "relative_intensity": null, "raman_active": true, "kinetic_energy": "La 96%"}, {"frequency_cm-1": 91, "symmetry": "B1u (∥ c)", "relative_intensity": 0, "raman_active": false, "kinetic_energy": "La 93%"}, {"frequency_cm-1": 94, "symmetry": "B3u (∥ a)", "relative_intensity": 0, "raman_active": false, "kinetic_energy": "La 76%, P 22%"}, {"frequency_cm-1": 103, "symmetry": "B2g", "relative_intensity": null, "raman_active": true, "kinetic_energy": "La 85%"}, {"frequency_cm-1": 111, "symmetry": "Au", "relative_intensity": null, "raman_active": false, "kinetic_energy": "La 69%, P 21%"}, {"frequency_cm-1": 112, "symmetry": "B2u (∥ b)", "relative_intensity": 9, "raman_active": false, "kinetic_energy": "P 83%, La 15%"}, {"frequency_cm-1": 114, "symmetry": "Ag", "relative_intensity": null, "raman_active": true, "kinetic_energy": "La 89%"}, {"frequency_cm-1": 115, "symmetry": "B3u (∥ a)", "relative_intensity": 5, "raman_active": false, "kinetic_energy": "P 63%, La 33%"}, {"frequency_cm-1": 115, "symmetry": "Au", "relative_intensity": null, "raman_active": false, "kinetic_energy": "P 57%, La 39%"}, {"frequency_cm-1": 117, "symmetry": "B1u (∥ c)", "relative_intensity": 2, "raman_active": false, "kinetic_energy": "P 66%, La 32%"}, {"frequency_cm-1": 118, "symmetry": "B3g", "relative_intensity": null, "raman_active": true, "kinetic_energy": "La 86%"}, {"frequency_cm-1": 122, "symmetry": "B3u (∥ a)", "relative_intensity": 5, "raman_active": false, "kinetic_energy": "La 71%, P 17%"}, {"frequency_cm-1": 122, "symmetry": "B2g", "relative_intensity": null, "raman_active": true, "kinetic_energy": "La 95%"}, {"frequency_cm-1": 122, "symmetry": "B2u (∥ b)", "relative_intensity": 0, "raman_active": false, "kinetic_energy": "La 91%"}, {"frequency_cm-1": 127, "symmetry": "B1u (∥ c)", "relative_intensity": 0, "raman_active": false, "kinetic_energy": "La 89%"}, {"frequency_cm-1": 127, "symmetry": "B1g", "relative_intensity": null, "raman_active": true, "kinetic_energy": "La 94%"}, {"frequency_cm-1": 141, "symmetry": "Ag", "relative_intensity": null, "raman_active": true, "kinetic_energy": "La 96%"}, {"frequency_cm-1": 169, "symmetry": "Au", "relative_intensity": null, "raman_active": false, "kinetic_energy": "P 98%"}, {"frequency_cm-1": 169, "symmetry": "B2u (∥ b)", "relative_intensity": 0, "raman_active": false, "kinetic_energy": "P 98%"}, {"frequency_cm-1": 174, "symmetry": "Ag", "relative_intensity": null, "raman_active": true, "kinetic_energy": "S 84%, La 16%"}, {"frequency_cm-1": 174, "symmetry": "B3u (∥ a)", "relative_intensity": 51, "raman_active": false, "kinetic_energy": "S 83%, La 16%"}, {"frequency_cm-1": 197, "symmetry": "B1u (∥ c)", "relative_intensity": 93, "raman_active": false, "kinetic_energy": "S 40%, P 31%, La 29%"}, {"frequency_cm-1": 208, "symmetry": "Au", "relative_intensity": null, "raman_active": false, "kinetic_energy": "P 75%, S 22%"}, {"frequency_cm-1": 212, "symmetry": "B2u (∥ b)", "relative_intensity": 5, "raman_active": false, "kinetic_energy": "P 92%"}, {"frequency_cm-1": 213, "symmetry": "Ag", "relative_intensity": null, "raman_active": true, "kinetic_energy": "S 95%"}, {"frequency_cm-1": 213, "symmetry": "B3u (∥ a)", "relative_intensity": 0, "raman_active": false, "kinetic_energy": "S 94%"}, {"frequency_cm-1": 214, "symmetry": "B2g", "relative_intensity": null, "raman_active": true, "kinetic_energy": "S 96%"}, {"frequency_cm-1": 216, "symmetry": "B1u (∥ c)", "relative_intensity": 8, "raman_active": false, "kinetic_energy": "S 91%"}, {"frequency_cm-1": 219, "symmetry": "B1u (∥ c)", "relative_intensity": 1, "raman_active": false, "kinetic_energy": "S 95%"}, {"frequency_cm-1": 219, "symmetry": "B2g", "relative_intensity": null, "raman_active": true, "kinetic_energy": "S 94%"}, {"frequency_cm-1": 221, "symmetry": "Ag", "relative_intensity": null, "raman_active": true, "kinetic_energy": "S 67%, P 27%"}, {"frequency_cm-1": 222, "symmetry": "B1g", "relative_intensity": null, "raman_active": true, "kinetic_energy": "S 64%, P 25%"}, {"frequency_cm-1": 223, "symmetry": "B3g", "relative_intensity": null, "raman_active": true, "kinetic_energy": "S 81%"}, {"frequency_cm-1": 223, "symmetry": "B2u (∥ b)", "relative_intensity": 100, "raman_active": false, "kinetic_energy": "S 77%, La 17%"}, {"frequency_cm-1": 225, "symmetry": "B3g", "relative_intensity": null, "raman_active": true, "kinetic_energy": "P 90%"}, {"frequency_cm-1": 225, "symmetry": "B1g", "relative_intensity": null, "raman_active": true, "kinetic_energy": "P 74%, S 18%"}, {"frequency_cm-1": 227, "symmetry": "B3u (∥ a)", "relative_intensity": 1, "raman_active": false, "kinetic_energy": "S 94%"}, {"frequency_cm-1": 228, "symmetry": "Au", "relative_intensity": null, "raman_active": false, "kinetic_energy": "S 67%, P 23%"}, {"frequency_cm-1": 228, "symmetry": "B3u (∥ a)", "relative_intensity": 39, "raman_active": false, "kinetic_energy": "S 80%"}, {"frequency_cm-1": 230, "symmetry": "Ag", "relative_intensity": null, "raman_active": true, "kinetic_energy": "S 96%"}, {"frequency_cm-1": 235, "symmetry": "B2g", "relative_intensity": null, "raman_active": true, "kinetic_energy": "P 78%, S 21%"}, {"frequency_cm-1": 237, "symmetry": "B1u (∥ c)", "relative_intensity": 4, "raman_active": false, "kinetic_energy": "S 53%, P 47%"}, {"frequency_cm-1": 242, "symmetry": "B3u (∥ a)", "relative_intensity": 10, "raman_active": false, "kinetic_energy": "P 68%, La 21%"}, {"frequency_cm-1": 244, "symmetry": "Ag", "relative_intensity": null, "raman_active": true, "kinetic_energy": "P 67%, S 23%"}, {"frequency_cm-1": 246, "symmetry": "B1g", "relative_intensity": null, "raman_active": true, "kinetic_energy": "P 100%"}, {"frequency_cm-1": 246, "symmetry": "B3g", "relative_intensity": null, "raman_active": true, "kinetic_energy": "P 98%"}, {"frequency_cm-1": 249, "symmetry": "B1u (∥ c)", "relative_intensity": 0, "raman_active": false, "kinetic_energy": "S 91%"}, {"frequency_cm-1": 251, "symmetry": "B2g", "relative_intensity": null, "raman_active": true, "kinetic_energy": "S 80%"}, {"frequency_cm-1": 251, "symmetry": "B3g", "relative_intensity": null, "raman_active": true, "kinetic_energy": "S 89%"}, {"frequency_cm-1": 251, "symmetry": "Au", "relative_intensity": null, "raman_active": false, "kinetic_energy": "S 88%"}, {"frequency_cm-1": 263, "symmetry": "B1g", "relative_intensity": null, "raman_active": true, "kinetic_energy": "S 95%"}, {"frequency_cm-1": 264, "symmetry": "B2u (∥ b)", "relative_intensity": 6, "raman_active": false, "kinetic_energy": "S 92%"}, {"frequency_cm-1": 266, "symmetry": "B2g", "relative_intensity": null, "raman_active": true, "kinetic_energy": "S 76%, La 21%"}, {"frequency_cm-1": 358, "symmetry": "B2g", "relative_intensity": null, "raman_active": true, "kinetic_energy": "P 99%", "motion": "stretches P–P"}, {"frequency_cm-1": 358, "symmetry": "Ag", "relative_intensity": null, "raman_active": true, "kinetic_energy": "P 100%", "motion": "stretches P–P"}, {"frequency_cm-1": 384, "symmetry": "B1u (∥ c)", "relative_intensity": 0, "raman_active": false, "kinetic_energy": "P 100%", "motion": "stretches P–P"}, {"frequency_cm-1": 385, "symmetry": "B3u (∥ a)", "relative_intensity": 0, "raman_active": false, "kinetic_energy": "P 100%", "motion": "stretches P–P"}, {"frequency_cm-1": 418, "symmetry": "B2g", "relative_intensity": null, "raman_active": true, "kinetic_energy": "P 100%", "motion": "stretches P–P"}, {"frequency_cm-1": 418, "symmetry": "Ag", "relative_intensity": null, "raman_active": true, "kinetic_energy": "P 100%", "motion": "stretches P–P"}, {"frequency_cm-1": 443, "symmetry": "B3g", "relative_intensity": null, "raman_active": true, "kinetic_energy": "P 100%", "motion": "stretches P–P"}, {"frequency_cm-1": 443, "symmetry": "B1g", "relative_intensity": null, "raman_active": true, "kinetic_energy": "P 100%", "motion": "stretches P–P"}]}, "ground_state": {"method": "r²SCAN", "program": "dft", "energy_above_hull_meV_per_atom": 0, "magnetic_order": "none"}, "notes_on_the_results": {"notes": ["The second strongest line, at 197 cm⁻¹, is 93% as strong as the strongest, so a small error could make them change places.", "The Born charges, as means over directions and each element's atoms, are 3.92 for La, −1.14 for P and −2.78 for S. A line's dipole needn't follow from the mean Born charges, since their principal values run from −1.56 to −0.86 for P.", "The remaining notes are on the crystal's structure and ground state.", "Learned potentials relaxed some other structures of this formula and put them higher, and DFT didn't calculate them, so one may still be lower.", "In r²SCAN, a gap as narrow as this crystal's is often half the real one, or less."]}, "run_times": {"this_property": ["r²SCAN DFPT Γ-point phonons, permittivity and Born charges with their ground state (24 atoms, 50 k-points, further k-points of its own for the field's response): 3.5 min on 16 vCPUs (AMD EPYC)."]}}